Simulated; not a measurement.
{"material": "Ga(010) on TiO₂(110) (rutile structure)", "family": "metal films on oxides and halides", "design": {"metal": "Ga(010)", "substrate": "TiO2(110)"}, "interface": "Ga(010) on TiO₂(110) (rutile structure)", "metal_structure": "α-gallium", "model": "A clean film on a clean face, at 0 K. It is strained to a common cell with at least six of its atoms to a layer, and never to a smaller one or a multiple of that, even where the two lattices match, so it usually meets the face at many different sites. The work of adhesion is the work to part them, or twice the metal's surface energy if that is less. The contact angle follows from it by the Young–Dupré equation.", "method": "r²SCAN+rVV10 with PAW, in the DFT code. The film was then moved to slabs of six and of seven layers, relaxed beforehand in the face's smallest cell. The work to part is the mean on those two, and the DFT structure and the distances are on seven layers. The ceramic's surface energy is the mean for slabs of six and of seven layers, which give 0.87 and 0.96 J/m², by r²SCAN+rVV10, with its own PAW datasets and a smooth cutoff centred on 540 eV. Those two had every atom free, 0.05 eV of smearing and a dipole correction. Each material's crystal, the ceramic's surface energy, the metal's and an insulator's band edges were calculated once beforehand, and aren't among this design's timed runs. The crystals and edges are from the DFT code, and a surface energy whose method isn't given above is from the DFT code.", "check_against_measurements": {"summary": "The work of adhesion was compared with published wetting, mostly read at second hand (Harding 1970, Ogino 1973, Li 1992, Gladkikh 2015, and others). Nearly all is of liquid drops, whose works were divided by 0.78, the median ratio of the liquids' measured tensions to the calculated surface energies. On 46 pairs, changes were 0.73 J/m² off, against 0.84 for predicting none, but changes of substrate alone were no better than predicting none, and Fe, Co and Ni on silica came out about 1 J/m² too low. So the least change is supported only for a change of metal. A single contact angle, fitted to all pairs, does better, at 0.60. Pairs that reacted in the laboratory were left out, though some are allowed here, such as Ti on MgO. The angle was not scored, and the height and the barrier are unchecked. Three pairs that were found later, on Y₂O₃ and BaTiO₃, were missed by 0.4 to 0.6 J/m², and leave those figures nearly as they are. Only 16 of the listed crystals were compared, so the rest are unchecked, as are films of Sb, Bi and compounds.", "properties": {"work of adhesion": {"bar": "missed, with an error in a change of 0.73 J/m² where at most 0.45 was allowed, and 73% of signs right where 80% were needed", "least_change_taken_as_resolved": "0.8 J/m²"}}, "failed": {"a work of adhesion's change between two substrates": "an error in a change of 0.68 J/m², against a bar of 0.45 and 0.60 for predicting no change"}}, "warnings": ["There is no Hubbard U, and no spin unless the metal is a magnet, so electrons that pass to the oxide's cations are poorly described."], "caution": "Some of these results are doubtful; see the notes after them.", "work_of_adhesion_J_per_m2": 0.71, "work_to_part_J_per_m2": 0.71, "work_to_part_before_sides_relax_J_per_m2": null, "work_to_part_by_PET_MAD_J_per_m2": null, "given_back_as_sides_relax_J_per_m2": null, "contact_angle_degrees": null, "metal_surface_energy_J_per_m2": 1.32, "ceramic_surface_energy_mean_of_both_faces_J_per_m2": 0.91, "first_layer_above_highest_ceramic_atom_angstrom": 1.46, "first_layer_to_nearest_ceramic_atom": {"Ga–O": {"least_angstrom": 1.93, "mean_angstrom": 2.35, "film_atoms": 12, "film_atoms_near_the_least": 8, "near_means_within_angstrom": 0.35}, "Ga–Ti": {"least_angstrom": 2.86, "mean_angstrom": 3.19, "film_atoms": 12, "film_atoms_near_the_least": 4, "near_means_within_angstrom": 0.35}}, "in_the_top_angstrom_of_a_cell_of_the_bare_face": "1 O", "area_angstrom2": 114.8, "film_principal_strains": [-0.014, -0.0313], "angle_as_laid_between_film_shortest_in_plane_bond_and_face_shortest_repeat_degrees": 55.9, "k_mesh": [3, 2, 1], "electron_barrier_with_HSE06_edges_eV": null, "ceramic_HSE06_gap_on_its_mesh_eV": 3.39, "barrier_range_over_the_middle_atoms_eV": null, "barrier_definition": "The bulk's HSE06 conduction edge, lined up on the electrostatic potential at the slab's middle atoms, less the slab's r²SCAN+rVV10 Fermi level. The range is the span of those atoms' line-ups. That span is between single sites of a thin, relaxed slab, and isn't the mean's error. In 173 test designs the innermost atoms alone moved the mean by at most about 0.25 eV.", "bulk_HSE06_and_r2SCAN_edges_seconds_on_16_CPUs": 7, "crystals": ["Ga is indexed in Cmce, with a = 4.461 Å, b = 7.564 Å, c = 4.491 Å, as DFT relaxed it."], "structure_relaxed_by_PET_MAD": {"cell_angstrom": [[0.0, 8.855, 0.0], [-12.964, 0.0, 0.0], [0.0, 0.0, 30.839]], "elements": ["O", "O", "O", "O", "O", "O", "Ti", "Ti", "Ti", "Ti", "Ti", "Ti", "Ti", "Ti", "Ti", "Ti", "Ti", "Ti", "O", "O", "O", "O", "O", "O", "O", "O", "O", "O", "O", "O", "O", "O", "O", "O", "O", "O", "O", "O", "O", "O", "O", "O", "Ti", "Ti", "Ti", "Ti", "Ti", "Ti", "Ti", "Ti", "Ti", "Ti", "Ti", "Ti", "O", "O", "O", "O", "O", "O", "O", "O", "O", "O", "O", "O", "O", "O", "O", "O", "O", "O", "O", "O", "O", "O", "O", "O", "Ti", "Ti", "Ti", "Ti", "Ti", "Ti", "Ti", "Ti", "Ti", "Ti", "Ti", "Ti", "O", "O", "O", "O", "O", "O", "O", "O", "O", "O", "O", "O", "O", "O", "O", "O", "O", "O", "Ga", "Ga", "Ga", "Ga", "Ga", "Ga", "Ga", "Ga", "Ga", "Ga", "Ga", "Ga", "Ga", "Ga", "Ga", "Ga", "Ga", "Ga", "Ga", "Ga", "Ga", "Ga", "Ga", "Ga", "Ga", "Ga", "Ga", "Ga", "Ga", "Ga", "Ga", "Ga", "Ga", "Ga", "Ga", "Ga", "Ga", "Ga", "Ga", "Ga", "Ga", "Ga", "Ga", "Ga", "Ga", "Ga", "Ga", "Ga", "Ga", "Ga", "Ga", "Ga", "Ga", "Ga", "Ga", "Ga", "Ga", "Ga", "Ga", "Ga", "Ga", "Ga", "Ga", "Ga", "Ga", "Ga", "Ga", "Ga", "Ga", "Ga", "Ga", "Ga"], "positions_angstrom": [[-3.239, 0.01, 5.5], [-9.721, 0.01, 5.5], [-3.239, 2.961, 5.5], [-9.721, 2.961, 5.5], [-3.239, 5.913, 5.5], [-9.721, 5.913, 5.5], [-12.962, 0.002, 6.844], [-6.48, 0.002, 6.844], [-12.962, 2.954, 6.844], [-6.48, 2.954, 6.844], [-12.962, 5.906, 6.844], [-6.48, 5.906, 6.844], [-3.239, 1.492, 6.58], [-9.721, 1.492, 6.58], [-3.239, 4.443, 6.58], [-9.721, 4.443, 6.58], [-3.239, 7.395, 6.58], [-9.721, 7.395, 6.58], [-5.279, 1.484, 6.556], [-11.76, 1.484, 6.556], [-5.279, 4.436, 6.556], [-11.76, 4.436, 6.556], [-5.279, 7.388, 6.556], [-11.76, 7.388, 6.556], [-1.199, 1.484, 6.554], [-7.681, 1.484, 6.554], [-1.199, 4.436, 6.554], [-7.681, 4.436, 6.554], [-1.199, 7.388, 6.554], [-7.681, 7.388, 6.554], [-3.239, 0.001, 8.021], [-9.721, 0.001, 8.021], [-3.239, 2.953, 8.021], [-9.721, 2.953, 8.021], [-3.239, 5.905, 8.021], [-9.721, 5.905, 8.021], [-12.963, 0.002, 8.69], [-6.482, 0.002, 8.69], [-12.963, 2.953, 8.69], [-6.482, 2.953, 8.69], [-12.963, 5.905, 8.69], [-6.482, 5.905, 8.69], [-3.241, 0.0, 9.963], [-9.723, 0.0, 9.963], [-3.241, 2.952, 9.963], [-9.723, 2.952, 9.963], [-3.241, 5.904, 9.963], [-9.723, 5.904, 9.963], [0.0, 1.476, 9.963], [-6.482, 1.476, 9.963], [0.0, 4.428, 9.963], [-6.482, 4.428, 9.963], [0.0, 7.38, 9.963], [-6.482, 7.38, 9.963], [-1.972, 1.476, 9.963], [-8.454, 1.476, 9.963], [-1.972, 4.428, 9.963], [-8.454, 4.428, 9.963], [-1.972, 7.38, 9.963], [-8.454, 7.38, 9.963], [-4.509, 1.476, 9.963], [-10.991, 1.476, 9.963], [-4.509, 4.428, 9.963], [-10.991, 4.428, 9.963], [-4.509, 7.38, 9.963], [-10.991, 7.38, 9.963], [-12.963, -0.009, 11.262], [-6.48, -0.007, 11.243], [-12.963, 2.958, 11.243], [-6.481, 2.96, 11.263], [-12.963, 5.904, 11.28], [-6.48, 5.903, 11.282], [-3.203, 8.814, 12.047], [-9.765, 8.814, 12.048], [-3.285, 2.992, 12.046], [-9.685, 2.99, 12.044], [-3.245, 5.903, 12.106], [-9.725, 5.904, 12.105], [-12.964, -0.014, 13.195], [-6.483, 0.013, 13.058], [-12.962, 2.937, 13.058], [-6.48, 2.964, 13.194], [-12.967, 5.907, 13.176], [-6.485, 5.9, 13.178], [-3.239, 1.479, 13.25], [-9.721, 1.482, 13.244], [-3.208, 4.408, 13.31], [-9.756, 4.413, 13.31], [-3.275, 7.405, 13.31], [-9.693, 7.407, 13.316], [-5.232, 1.46, 13.294], [-11.714, 1.489, 13.292], [-5.224, 4.431, 13.46], [-11.718, 4.406, 13.341], [-5.236, 7.399, 13.345], [-11.707, 7.371, 13.46], [-1.252, 1.488, 13.291], [-7.734, 1.46, 13.29], [-1.25, 4.406, 13.342], [-7.742, 4.431, 13.456], [-1.261, 7.372, 13.459], [-7.731, 7.399, 13.344], [-3.401, 0.072, 14.616], [-9.566, 0.069, 14.617], [-3.082, 2.88, 14.616], [-9.884, 2.88, 14.613], [-3.243, 5.903, 14.735], [-9.721, 5.896, 14.731], [-0.003, 9.555, 15.998], [-0.001, 13.987, 16.078], [-4.316, 9.456, 16.251], [-4.393, 14.072, 16.327], [-8.658, 9.458, 16.251], [-8.586, 14.079, 16.326], [-2.181, 11.203, 16.256], [-2.106, 15.44, 16.333], [-6.489, 11.112, 16.001], [-6.485, 15.538, 16.078], [-10.798, 11.204, 16.247], [-10.872, 15.442, 16.349], [-0.012, 7.47, 17.732], [-0.009, 11.802, 17.661], [-4.301, 7.334, 17.776], [-4.351, 11.703, 17.7], [-8.679, 7.338, 17.776], [-8.633, 11.702, 17.702], [-2.153, 8.957, 17.704], [-2.196, 13.321, 17.776], [-6.488, 8.858, 17.66], [-6.492, 13.193, 17.73], [-10.831, 8.963, 17.701], [-10.782, 13.315, 17.777], [-2.178, 9.6, 20.133], [-2.178, 14.028, 20.133], [-6.5, 9.6, 20.133], [-6.5, 14.028, 20.133], [-10.821, 9.6, 20.133], [-10.821, 14.028, 20.133], [-0.018, 11.061, 20.133], [-0.018, 15.489, 20.133], [-4.339, 11.061, 20.133], [-4.339, 15.489, 20.133], [-8.66, 11.061, 20.133], [-8.66, 15.489, 20.133], [-2.178, 7.386, 21.558], [-2.178, 11.814, 21.558], [-6.5, 7.386, 21.558], [-6.5, 11.814, 21.558], [-10.821, 7.386, 21.558], [-10.821, 11.814, 21.558], [-0.018, 8.847, 21.558], [-0.018, 13.275, 21.558], [-4.339, 8.847, 21.558], [-4.339, 13.275, 21.558], [-8.66, 8.847, 21.558], [-8.66, 13.275, 21.558], [-0.018, 9.6, 23.915], [-0.018, 14.028, 23.915], [-4.339, 9.6, 23.915], [-4.339, 14.028, 23.915], [-8.66, 9.6, 23.915], [-8.66, 14.028, 23.915], [-2.178, 11.061, 23.915], [-2.178, 15.489, 23.915], [-6.5, 11.061, 23.915], [-6.5, 15.489, 23.915], [-10.821, 11.061, 23.915], [-10.821, 15.489, 23.915], [-0.018, 7.386, 25.339], [-0.018, 11.814, 25.339], [-4.339, 7.386, 25.339], [-4.339, 11.814, 25.339], [-8.66, 7.386, 25.339], [-8.66, 11.814, 25.339], [-2.178, 8.847, 25.339], [-2.178, 13.275, 25.339], [-6.5, 8.847, 25.339], [-6.5, 13.275, 25.339], [-10.821, 8.847, 25.339], [-10.821, 13.275, 25.339]]}, "structure_relaxed_by_DFT": {"cell_angstrom": [[0.0, 8.855, 0.0], [-12.964, 0.0, 0.0], [0.0, 0.0, 43.91]], "elements": ["O", "O", "O", "O", "O", "O", "Ti", "Ti", "Ti", "Ti", "Ti", "Ti", "Ti", "Ti", "Ti", "Ti", "Ti", "Ti", "O", "O", "O", "O", "O", "O", "O", "O", "O", "O", "O", "O", "O", "O", "O", "O", "O", "O", "O", "O", "O", "O", "O", "O", "Ti", "Ti", "Ti", "Ti", "Ti", "Ti", "Ti", "Ti", "Ti", "Ti", "Ti", "Ti", "O", "O", "O", "O", "O", "O", "O", "O", "O", "O", "O", "O", "O", "O", "O", "O", "O", "O", "O", "O", "O", "O", "O", "O", "Ti", "Ti", "Ti", "Ti", "Ti", "Ti", "Ti", "Ti", "Ti", "Ti", "Ti", "Ti", "O", "O", "O", "O", "O", "O", "O", "O", "O", "O", "O", "O", "O", "O", "O", "O", "O", "O", "O", "O", "O", "O", "O", "O", "Ti", "Ti", "Ti", "Ti", "Ti", "Ti", "Ti", "Ti", "Ti", "Ti", "Ti", "Ti", "O", "O", "O", "O", "O", "O", "O", "O", "O", "O", "O", "O", "O", "O", "O", "O", "O", "O", "O", "O", "O", "O", "O", "O", "Ti", "Ti", "Ti", "Ti", "Ti", "Ti", "Ti", "Ti", "Ti", "Ti", "Ti", "Ti", "O", "O", "O", "O", "O", "O", "O", "O", "O", "O", "O", "O", "O", "O", "O", "O", "O", "O", "O", "O", "O", "O", "O", "O", "Ti", "Ti", "Ti", "Ti", "Ti", "Ti", "Ti", "Ti", "Ti", "Ti", "Ti", "Ti", "O", "O", "O", "O", "O", "O", "O", "O", "O", "O", "O", "O", "O", "O", "O", "O", "O", "O", "O", "O", "O", "O", "O", "O", "Ti", "Ti", "Ti", "Ti", "Ti", "Ti", "Ti", "Ti", "Ti", "Ti", "Ti", "Ti", "O", "O", "O", "O", "O", "O", "O", "O", "O", "O", "O", "O", "O", "O", "O", "O", "O", "O", "Ga", "Ga", "Ga", "Ga", "Ga", "Ga", "Ga", "Ga", "Ga", "Ga", "Ga", "Ga", "Ga", "Ga", "Ga", "Ga", "Ga", "Ga", "Ga", "Ga", "Ga", "Ga", "Ga", "Ga", "Ga", "Ga", "Ga", "Ga", "Ga", "Ga", "Ga", "Ga", "Ga", "Ga", "Ga", "Ga", "Ga", "Ga", "Ga", "Ga", "Ga", "Ga", "Ga", "Ga", "Ga", "Ga", "Ga", "Ga", "Ga", "Ga", "Ga", "Ga", "Ga", "Ga", "Ga", "Ga", "Ga", "Ga", "Ga", "Ga", "Ga", "Ga", "Ga", "Ga", "Ga", "Ga", "Ga", "Ga", "Ga", "Ga", "Ga", "Ga"], "positions_angstrom": [[-3.314, 0.037, 5.498], [-9.796, 0.037, 5.498], [-3.314, 2.989, 5.498], [-9.796, 2.989, 5.498], [-3.314, 5.94, 5.498], [-9.796, 5.941, 5.498], [-0.076, 0.037, 7.004], [-6.557, 0.037, 7.004], [-0.072, 2.988, 7.004], [-6.554, 2.988, 7.004], [-0.072, 5.94, 7.004], [-6.554, 5.94, 7.004], [-3.315, 1.514, 6.558], [-9.797, 1.514, 6.558], [-3.312, 4.466, 6.558], [-9.794, 4.466, 6.558], [-3.315, 7.418, 6.558], [-9.797, 7.418, 6.558], [-5.334, 1.512, 6.664], [-11.816, 1.512, 6.664], [-5.334, 4.464, 6.665], [-11.816, 4.464, 6.664], [-5.334, 7.416, 6.664], [-11.816, 7.416, 6.664], [-1.294, 1.512, 6.664], [-7.776, 1.512, 6.664], [-1.294, 4.464, 6.664], [-7.776, 4.464, 6.664], [-1.295, 7.416, 6.664], [-7.776, 7.416, 6.664], [-3.314, 0.035, 8.047], [-9.796, 0.035, 8.047], [-3.314, 2.987, 8.047], [-9.796, 2.987, 8.047], [-3.314, 5.939, 8.047], [-9.796, 5.939, 8.047], [-0.062, 0.022, 21.843], [-6.544, 0.036, 21.835], [-0.062, 2.986, 21.835], [-6.544, 3.0, 21.844], [-0.062, 5.95, 21.844], [-6.544, 5.927, 21.844], [-3.3, 0.032, 23.038], [-9.788, 0.032, 23.039], [-3.307, 2.991, 23.039], [-9.782, 2.99, 23.038], [-3.303, 5.939, 23.066], [-9.785, 5.939, 23.066], [-0.062, 1.476, 23.018], [-6.544, 1.546, 23.016], [-0.062, 4.487, 22.996], [-6.544, 4.458, 23.12], [-0.062, 7.422, 23.118], [-6.544, 7.39, 22.998], [-2.027, 1.516, 23.148], [-8.509, 1.504, 23.148], [-2.025, 4.464, 23.146], [-8.51, 4.47, 23.139], [-2.028, 7.405, 23.139], [-8.507, 7.412, 23.146], [-4.579, 1.504, 23.152], [-11.06, 1.516, 23.152], [-4.578, 4.471, 23.143], [-11.062, 4.464, 23.15], [-4.58, 7.412, 23.15], [-11.06, 7.405, 23.143], [-0.062, 0.024, 24.416], [-6.544, 0.026, 24.358], [-0.062, 2.993, 24.358], [-6.543, 2.996, 24.416], [-0.062, 5.94, 24.433], [-6.544, 5.936, 24.434], [-3.246, -0.009, 25.141], [-9.829, -0.009, 25.141], [-3.346, 3.026, 25.141], [-9.729, 3.027, 25.141], [-3.298, 5.937, 25.201], [-9.778, 5.936, 25.201], [-0.055, 0.019, 26.31], [-6.538, 0.047, 26.12], [-0.056, 2.97, 26.121], [-6.537, 2.999, 26.307], [-0.056, 5.947, 26.286], [-6.538, 5.927, 26.292], [-3.298, 1.509, 26.312], [-9.778, 1.508, 26.312], [-3.251, 4.437, 26.401], [-9.825, 4.437, 26.401], [-3.343, 7.436, 26.4], [-9.733, 7.436, 26.4], [-5.283, 1.494, 26.394], [-11.766, 1.523, 26.397], [-5.278, 4.462, 26.588], [-11.77, 4.439, 26.455], [-5.288, 7.435, 26.456], [-11.76, 7.409, 26.587], [-1.308, 1.523, 26.403], [-7.79, 1.495, 26.4], [-1.304, 4.439, 26.459], [-7.797, 4.462, 26.592], [-1.315, 7.409, 26.592], [-7.786, 7.435, 26.46], [-3.444, 0.101, 27.698], [-9.629, 0.1, 27.697], [-3.148, 2.914, 27.697], [-9.925, 2.914, 27.698], [-3.294, 5.934, 27.82], [-9.779, 5.937, 27.82], [3.176, 0.034, 18.6], [-3.309, 0.034, 18.599], [3.173, 2.989, 18.599], [-3.306, 2.989, 18.599], [3.175, 5.94, 18.602], [-3.307, 5.939, 18.602], [-0.067, 0.032, 19.817], [-6.549, 0.038, 19.813], [-0.067, 2.986, 19.812], [-6.549, 2.992, 19.818], [-0.067, 5.945, 19.822], [-6.549, 5.934, 19.822], [3.174, 1.513, 19.787], [-3.308, 1.514, 19.787], [3.17, 4.47, 19.807], [-3.304, 4.47, 19.807], [3.178, 7.412, 19.807], [-3.312, 7.412, 19.807], [1.2, 1.51, 19.866], [-5.282, 1.512, 19.866], [1.2, 4.464, 19.867], [-5.282, 4.463, 19.862], [1.2, 7.415, 19.862], [-5.282, 7.415, 19.867], [-1.333, 1.511, 19.869], [-7.815, 1.512, 19.869], [-1.333, 4.464, 19.87], [-7.815, 4.463, 19.865], [-1.333, 7.415, 19.865], [-7.815, 7.415, 19.871], [3.171, 0.034, 21.156], [-3.304, 0.034, 21.156], [3.178, 2.987, 21.156], [-3.311, 2.987, 21.156], [3.174, 5.939, 21.162], [-3.308, 5.939, 21.162], [6.412, 0.036, 15.332], [-0.07, 0.035, 15.332], [6.412, 2.989, 15.333], [-0.07, 2.988, 15.332], [6.412, 5.939, 15.333], [-0.07, 5.94, 15.333], [3.171, 0.036, 16.488], [-3.311, 0.036, 16.488], [3.171, 2.989, 16.488], [-3.311, 2.989, 16.488], [3.171, 5.94, 16.489], [-3.311, 5.94, 16.489], [6.412, 1.514, 16.614], [-0.07, 1.512, 16.613], [6.412, 4.466, 16.62], [-0.07, 4.466, 16.616], [6.412, 7.416, 16.616], [-0.07, 7.416, 16.62], [4.443, 1.512, 16.601], [-2.039, 1.512, 16.601], [4.443, 4.464, 16.602], [-2.039, 4.464, 16.601], [4.443, 7.415, 16.601], [-2.039, 7.415, 16.602], [1.899, 1.512, 16.604], [-4.583, 1.512, 16.604], [1.899, 4.464, 16.603], [-4.583, 4.464, 16.605], [1.899, 7.416, 16.605], [-4.583, 7.415, 16.603], [6.412, 0.036, 17.883], [-0.07, 0.037, 17.884], [6.412, 2.986, 17.884], [-0.07, 2.988, 17.883], [6.412, 5.941, 17.885], [-0.07, 5.938, 17.885], [9.651, 0.036, 12.056], [3.169, 0.036, 12.056], [9.651, 2.988, 12.056], [3.169, 2.988, 12.056], [9.651, 5.94, 12.056], [3.169, 5.94, 12.056], [6.41, 0.037, 13.417], [-0.072, 0.036, 13.418], [6.41, 2.989, 13.418], [-0.072, 2.989, 13.417], [6.41, 5.94, 13.419], [-0.072, 5.941, 13.418], [9.65, 1.513, 13.235], [3.169, 1.513, 13.235], [9.651, 4.465, 13.235], [3.168, 4.465, 13.235], [9.65, 7.416, 13.235], [3.169, 7.416, 13.235], [7.673, 1.512, 13.337], [1.191, 1.512, 13.337], [7.673, 4.464, 13.337], [1.191, 4.464, 13.337], [7.672, 7.415, 13.337], [1.191, 7.415, 13.337], [5.147, 1.512, 13.338], [-1.335, 1.512, 13.338], [5.147, 4.464, 13.338], [-1.335, 4.464, 13.338], [5.147, 7.416, 13.338], [-1.335, 7.416, 13.338], [9.651, 0.036, 14.61], [3.169, 0.036, 14.61], [9.65, 2.988, 14.61], [3.169, 2.988, 14.61], [9.651, 5.94, 14.611], [3.169, 5.94, 14.611], [12.89, 0.036, 8.797], [6.408, 0.036, 8.797], [12.891, 2.988, 8.797], [6.409, 2.988, 8.797], [12.891, 5.94, 8.797], [6.409, 5.94, 8.797], [9.649, 0.037, 9.869], [3.167, 0.037, 9.869], [9.649, 2.988, 9.869], [3.168, 2.988, 9.869], [9.649, 5.94, 9.869], [3.168, 5.94, 9.869], [12.89, 1.512, 10.188], [6.408, 1.513, 10.188], [12.89, 4.464, 10.188], [6.408, 4.464, 10.188], [12.89, 7.416, 10.188], [6.408, 7.416, 10.188], [10.934, 1.512, 10.047], [4.453, 1.512, 10.047], [10.934, 4.464, 10.047], [4.453, 4.464, 10.047], [10.934, 7.415, 10.047], [4.453, 7.415, 10.047], [8.365, 1.512, 10.047], [1.883, 1.512, 10.047], [8.365, 4.464, 10.047], [1.883, 4.464, 10.047], [8.365, 7.415, 10.047], [1.883, 7.415, 10.047], [12.89, 0.036, 11.362], [6.409, 0.036, 11.362], [12.89, 2.988, 11.362], [6.409, 2.988, 11.362], [12.89, 5.94, 11.362], [6.409, 5.94, 11.362], [-0.041, 9.593, 29.073], [-0.046, 14.059, 29.173], [-4.345, 9.478, 29.319], [-4.418, 14.12, 29.421], [-8.702, 9.471, 29.31], [-8.63, 14.108, 29.412], [-2.222, 11.237, 29.306], [-2.147, 15.453, 29.405], [-6.523, 11.11, 29.074], [-6.528, 15.495, 29.169], [-10.827, 11.23, 29.315], [-10.901, 15.442, 29.415], [-0.033, 7.507, 30.82], [-0.035, 11.862, 30.732], [-4.306, 7.393, 30.861], [-4.377, 11.73, 30.781], [-8.718, 7.386, 30.856], [-8.652, 11.722, 30.777], [-2.168, 8.974, 30.766], [-2.237, 13.316, 30.847], [-6.516, 8.832, 30.724], [-6.515, 13.19, 30.81], [-10.86, 8.967, 30.77], [-10.789, 13.309, 30.85], [-2.176, 9.596, 33.202], [-2.176, 14.024, 33.202], [-6.497, 9.596, 33.202], [-6.497, 14.024, 33.202], [-10.819, 9.596, 33.202], [-10.819, 14.024, 33.202], [-0.016, 11.057, 33.202], [-0.016, 15.485, 33.202], [-4.337, 11.057, 33.202], [-4.337, 15.485, 33.202], [-8.658, 11.057, 33.202], [-8.658, 15.485, 33.202], [-2.176, 7.382, 34.627], [-2.176, 11.81, 34.627], [-6.497, 7.382, 34.627], [-6.497, 11.81, 34.627], [-10.819, 7.382, 34.627], [-10.819, 11.81, 34.627], [-0.016, 8.843, 34.627], [-0.016, 13.271, 34.627], [-4.337, 8.843, 34.627], [-4.337, 13.271, 34.627], [-8.658, 8.843, 34.627], [-8.658, 13.271, 34.627], [-0.016, 9.596, 36.984], [-0.016, 14.024, 36.984], [-4.337, 9.596, 36.984], [-4.337, 14.024, 36.984], [-8.658, 9.596, 36.984], [-8.658, 14.024, 36.984], [-2.176, 11.057, 36.984], [-2.176, 15.485, 36.984], [-6.497, 11.057, 36.984], [-6.497, 15.485, 36.984], [-10.819, 11.057, 36.984], [-10.819, 15.485, 36.984], [-0.016, 7.382, 38.409], [-0.016, 11.81, 38.409], [-4.337, 7.382, 38.409], [-4.337, 11.81, 38.409], [-8.658, 7.382, 38.409], [-8.658, 11.81, 38.409], [-2.176, 8.843, 38.409], [-2.176, 13.271, 38.409], [-6.497, 8.843, 38.409], [-6.497, 13.271, 38.409], [-10.819, 8.843, 38.409], [-10.819, 13.271, 38.409]]}, "notes_on_the_results": {"warnings": ["The ceramic's top, from which the height is taken, is at its highest O, and 0.24 Å above the bare face's. Of the atoms in its outer 1 Å, 10 of 10 O have risen by 0.12 to 0.24 Å.", "The energies of rutile's (110) slabs swing between odd and even numbers of layers. The work to part is 0.64 J/m² on six layers and 0.78 on seven, and thicker slabs weren't tried under this film.", "Ga(010) is a costly face of α-Ga (1.32 J/m², against 0.75 for (100) by the same method), so it overstates how strongly gallium can hold."], "why_null": "work_to_part_before_sides_relax_J_per_m2, work_to_part_by_PET_MAD_J_per_m2 and given_back_as_sides_relax_J_per_m2 weren't calculated for the slabs that give the work to part. Values of contact_angle_degrees, electron_barrier_with_HSE06_edges_eV and barrier_range_over_the_middle_atoms_eV that aren't known to be sound are left out."}, "run_times": ["search of a film's placings with PET-MAD (180 atoms): 197 s on 16 vCPUs (AMD EPYC).", "r²SCAN+rVV10 relaxation of a slab, 5 runs (72 to 180 atoms): 32 to 868 s each on 16 vCPUs (AMD EPYC, Intel Xeon).", "r²SCAN+rVV10 relaxation of a joined cell (288 atoms): 488 s on 32 vCPUs (AMD EPYC).", "r²SCAN+rVV10 relaxation of a bare slab, 4 runs (216 to 252 atoms): 379 to 891 s each on 32 vCPUs (AMD EPYC, Intel Xeon).", "r²SCAN+rVV10 relaxation of a bare film in the DFT code, 4 runs (72 atoms): 96 to 745 s each on 16 vCPUs (AMD EPYC, Intel Xeon).", "r²SCAN+rVV10 relaxation of a joined cell (324 atoms): 697 s on 60 vCPUs (AMD EPYC)."]}